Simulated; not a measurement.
{"formula": "Hf2Pd", "space_group": "I4/mmm", "property": "electron–phonon coupling and superconductivity", "method": {"name": "Harmonic phonons and their coupling to the electrons by linear response in PBEsol, with spin–orbit coupling, and then the isotropic Eliashberg equations, with an assumed μ* of 0.13, the conventional value (arXiv:cond-mat/9604124), which we take at the phonons' root mean square energy", "program": "dft", "known_error": "In our tests on 11 heavy superconductors it gave 0.4 to 3.4 times the measured transition temperatures, and typically 0.8 times."}, "notes": ["The mesh of phonons stands for a supercell 13 Å wide. The electrons' smearing of 0.4 eV, with which the phonons were calculated, can hide a weak charge-density wave. For the sums over the Fermi surface, the phonons and their coupling were interpolated onto a much denser mesh.", "A transition temperature of zero means that none was found down to 0.1 K.", "It's in PBEsol since we don't run r²SCAN's linear response with spin–orbit coupling."], "caution": "Some of these results are doubtful; see the notes after them.", "structure": {"cell": {"a": 3.268, "c": 10.824}, "sites": [["Hf", "4e", 0, 0, 0.3419], ["Pd", "2a", 0, 0, 0]], "relaxed_in": "r²SCAN", "starting_structure": "a measured one from the Crystallography Open Database"}, "values": {"electron_phonon_coupling_lambda": 0.33, "lambda_by_the_element_that_moves": {"Hf": 0.19, "Pd": 0.13}, "three_lowest_branches_share_of_lambda_percent": 54, "most_strongly_coupled_share_of_the_zone_that_gives_half_of_lambda_percent": 41, "superconducting_temperature_K": 0.0, "superconducting_temperature_at_other_mu_star_K": {"0.10": 0.13, "0.16": 0}, "superconducting_temperature_anisotropic_K": 0.0, "sommerfeld_coefficient_with_phonon_enhancement_mJ_per_K2_per_mol_of_formula_units": 5.3, "states_of_both_spins_at_fermi_level_per_eV_per_atom": 0.56, "plasma_energy_eV": 4.6, "root_mean_square_fermi_speed_1e6_m_per_s": 0.53, "coupling_weighted_logarithmic_mean_phonon_energy_meV": 11, "coupling_weighted_root_mean_square_phonon_energy_meV": 13, "lambda_times_mean_square_phonon_energy_meV2": 54, "phonon_energy_below_which_half_of_lambda_lies_meV": 11, "highest_phonon_energy_meV": 22}, "ground_state": {"method": "r²SCAN", "program": "dft", "energy_above_hull_meV_per_atom": 0, "magnetic_order": "none"}, "notes_on_the_results": {"notes": ["The values aren't for the structure given, but for the one to which it relaxes again in PBEsol without spin–orbit coupling, where its volume is 2.4% smaller.", "With an eighth of the points on the mesh for the Fermi surface, λ comes out within 1%. The full mesh's density of states is within 3% of the converged one. The phonons' own mesh wasn't refined. At q = (0.5, 0, 0.5) in the reciprocal axes of the cell that is given, where a distortion would double the primitive cell, the phonons are merely interpolated, so an instability there could be missed."]}, "run_times": {"this_property": ["PBEsol single point (3 atoms, 147 k-points): 3 s on 4 vCPUs (Intel Xeon 6975P-C).", "PBEsol relaxation, 2 runs (3 atoms, 6 steps): 12 s (800 k-points) and 34 s (4,000 k-points) on 4 vCPUs.", "PBEsol+SOC DFPT electron–phonon coupling with its ground state, Boltzmann resistivity and Eliashberg equations (3 atoms, 864 k-points, 32-point q-mesh, 16,384-point fine k- and q-mesh): 99 min on 60 vCPUs (Intel Xeon).", "Together these used 99 vCPU-hours."]}}